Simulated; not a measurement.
{"formula": "Gd2Sn2O7", "space_group": "Fd-3m", "property": "dielectric response", "method": {"name": "PBEsol perturbation theory, at 0 K, in its magnetic order and averaged over that order's domains", "program": "dft", "known_error": "In our tests of PBEsol on magnetic insulators, nearly all with a U, the electronic permittivity was typically 17% above the measured one (17 crystals, whose mean errors ran from 5 to 40%), and the static one typically 15% off, mostly too high, and at worst by about 43% (19, many measured at room temperature)."}, "notes": ["The indices and the reflectance, at normal incidence, hold well below the gap and above the vibrations, and the polarisability is by Clausius and Mossotti's relation.", "Tensors have x along a and y in the plane of a and b, and a Born tensor is that of the atom at its site's listed position, with a row for each direction of the field. An element's sites are numbered in the structure's order.", "The listed frequencies are harmonic, at Γ and transverse, with each degenerate set given once. Stability away from Γ wasn't calculated.", "The values leave out spin–orbit coupling.", "The remaining notes are on the crystal's structure and ground state.", "The gap in r²SCAN is typically 20 to 30% too narrow, by our tests.", "r²SCAN can choose the wrong magnetic order, or give one to a crystal that really has none."], "values": {"static_permittivity": 19.4, "electronic_permittivity": 4.66, "ionic_permittivity": 14.7, "refractive_index": 2.16, "principal_refractive_indices": [2.158, 2.158, 2.158], "birefringence": 0.0, "reflectance_below_the_gap": 0.134, "electronic_polarisability_Å3_per_formula_unit": 18.7, "static_permittivity_tensor": [[19.4, 0, 0], [0, 19.4, 0], [0, 0, 19.4]], "electronic_permittivity_tensor": [[4.66, 0, 0], [0, 4.66, 0], [0, 0, 4.66]], "born_charges_e": [{"site": "Gd", "mean": 4.02, "tensor": [[4.02, 0.12, 0.12], [0.12, 4.02, 0.12], [0.12, 0.12, 4.02]]}, {"site": "Sn", "mean": 4.15, "tensor": [[4.15, -0.27, -0.27], [-0.27, 4.15, -0.27], [-0.27, -0.27, 4.15]]}, {"site": "O1", "mean": -2.72}, {"site": "O2", "mean": -2.27, "tensor": [[-2.2, 0, 0], [0, -2.3, -0.27], [0, -0.27, -2.3]]}], "infrared_active_frequencies_cm-1": [100, 130, 199, 289, 333, 402, 591], "permittivity_that_each_adds": [3.66, 0.89, 4.5, 0.24, 4.48, 0.41, 0.55], "other_optical_frequencies_cm-1": [65, 96, 154, 172, 232, 233, 263, 281, 298, 339, 390, 390, 439, 475, 512, 531, 673, 707], "highest_polar_longitudinal_frequency_cm-1": 659}, "measured": ["Measured: highest zone-centre phonon 741 cm⁻¹ (Raman)."], "structure": {"origin_choice": 2, "cell": {"a": 10.478}, "sites": [["Gd", "16c", 0, 0, 0], ["Sn", "16d", 0.5, 0.5, 0.5], ["O", "8a", 0.125, 0.125, 0.125], ["O", "48f", 0.4144, 0.125, 0.125]], "relaxed_in": "r²SCAN", "starting_structure": "a calculated one from the Materials Project"}, "ground_state": {"method": "r²SCAN", "program": "dft", "energy_above_hull_meV_per_atom": 0, "magnetic_order": "antiferromagnetic"}, "notes_on_the_results": {"notes": ["Perturbation theory here doesn't take r²SCAN with spin, so the crystal was relaxed again in PBEsol. These results are for that crystal, and the structure that is given is the one from which it began. The new cell is 0.7% smaller, and its gap on the k-mesh is 2.87 eV.", "Of the 14.7 that the ions add to the mean permittivity, 4.50 comes from the vibration at 199 cm⁻¹ (kinetic energy 61% Sn and 34% O), 4.48 from that at 333 cm⁻¹ (78% O and 17% Sn) and 3.66 from that at 100 cm⁻¹ (47% Sn, 43% Gd and 10% O). The polar vibrations' mean frequency, weighted by what each adds and taken over inverse squares, is 159 cm⁻¹.", "The lowest optical vibration's kinetic energy is 99% Gd, and the highest one's 100% O.", "The structure's symmetry forbids piezoelectricity."]}, "run_times": {"this_property": ["PBEsol single point, 2 runs (22 atoms, spin-polarised): 14 s (3×3×3 k-mesh) and 48 s (5×5×5 k-mesh) on 4 vCPUs (AMD EPYC).", "PBEsol relaxation (22 atoms, 3×3×3 k-mesh, spin-polarised, 4 steps): 13 s on 16 vCPUs (AMD EPYC).", "PBEsol single point with band energies, 3 runs (22 atoms, 5×5×5 k-mesh, spin-polarised): from 19 s (bands at 30 k-points) to 50 s (bands at 56 k-points) on 16 vCPUs, summing to 97 s.", "PBEsol DFPT Γ-point phonons, permittivity and Born charges with their ground state (22 atoms, 75 k-points, 144-point k-mesh for the field's response in a reduced basis, spin-polarised): 24 min on 16 vCPUs (Intel Xeon).", "Together these used 7.1 vCPU-hours."]}}